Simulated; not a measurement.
{"formula": "Ba3SbO6", "space_group": "P2_1/c", "property": "electric field gradients and quadrupole couplings", "method": {"name": "r²SCAN", "program": "dft", "known_error": "In our tests on 74 crystals, none a known magnet or with a U, 83 quadrupole couplings lay typically 10% from the measured ones, but small ones can be far off, and in four salts with nearly degenerate d orbitals Fe's Mössbauer splittings were mostly 1.6 to 3 times too large."}, "notes": ["The gradients are for atoms at rest. Vzz is the tensor's principal value of largest size. A coupling is the size of eQVzz/h, for the isotope's tabulated quadrupole moment Q (Stone, IAEA, INDC(NDS)-0833, 2021). A site's number counts its element's sites in the structure's order.", "Spin–orbit coupling is left out, which can move the gradients at and beside Sb. In our tests it moved some heavy elements' by next to nothing, and Bi's in Bi₂Se₃ by over half.", "The gradients are those of the magnetic state, whose order, uneven filling of the orbitals or slight distortion can give a site a gradient or an asymmetry that the structure's symmetry forbids. Where it makes a site's atoms differ, the largest is given. An NQR line leaves out the hyperfine field of that order, which would split it.", "The remaining notes are on the crystal's structure and ground state.", "Without a U, r²SCAN can turn an insulating oxide or halide with moments into a metal.", "r²SCAN can give a metal moments that are too large, or that the real one lacks, and can choose the wrong order."], "caution": "Some of these results are doubtful; see the notes after them.", "structure": {"cell": {"a": 6.218, "b": 6.374, "c": 10.77, "beta": 124.87}, "sites": [["Ba", "2a", 0, 0, 0], ["Ba", "4e", 0.2614, 0.0395, 0.7475], ["Sb", "2d", 0.5, 0, 0.5], ["O", "4e", 0.1936, 0.0416, 0.2863], ["O", "4e", 0.2851, 0.6802, 0.0405], ["O", "4e", 0.3858, 0.2481, 0.0593]], "relaxed_in": "r²SCAN", "starting_structure": "a calculated one from the Alexandria database"}, "values": {"sites": {"Ba1": {"Vzz_1e21_V_per_m2": -6.62, "asymmetry": 0.86, "isotope": "137Ba", "quadrupole_coupling_size_MHz": 37.8, "highest_NQR_line_MHz": 21.1}, "Ba2": {"Vzz_1e21_V_per_m2": -6.96, "asymmetry": 0.2, "isotope": "137Ba", "quadrupole_coupling_size_MHz": 39.7, "highest_NQR_line_MHz": 20.0}, "Sb": {"Vzz_1e21_V_per_m2": -3.39, "asymmetry": 0.53, "Vzz_axis": "towards a neighbouring O", "isotope": "121Sb", "quadrupole_coupling_size_MHz": 44.5, "highest_NQR_line_MHz": 12.7}, "O1": {"Vzz_1e21_V_per_m2": -5.87, "asymmetry": 0.41, "isotope": "17O", "quadrupole_coupling_size_MHz": 3.63, "highest_NQR_line_MHz": 1.06}, "O2": {"Vzz_1e21_V_per_m2": 5.82, "asymmetry": 0.26, "isotope": "17O", "quadrupole_coupling_size_MHz": 3.6, "highest_NQR_line_MHz": 1.07}, "O3": {"Vzz_1e21_V_per_m2": -5.42, "asymmetry": 0.35, "isotope": "17O", "quadrupole_coupling_size_MHz": 3.36, "highest_NQR_line_MHz": 0.984}}}, "ground_state": {"method": "r²SCAN", "program": "dft", "energy_above_hull_meV_per_atom": 72, "magnetic_order": "ferromagnetic", "kind_of_order_is_decided_in_this_method": false}, "notes_on_the_results": {"notes": ["By Löwdin's projections, Sb's p orbital along the axis of Vzz holds 0.60 electrons, and the two across it 0.59 each on average. These counts move charge from anions to cations, so they compare only between sites with like neighbours, and to about 0.03 electron. In our tests an imbalance of under 0.2 electron followed the gradient poorly.", "At Ba1, Ba2, O1, O2 and O3, a coarser mesh of k-points may change the gradient by up to a quarter, or by 0.04 × 10²¹ V/m² where it is small.", "Where the asymmetry is near 1, Vzz's sign and axis say little.", "The remaining notes are on the crystal's structure and ground state.", "The magnetic order is undecided, since the lowest states are too close to rank with confidence."]}, "run_times": {"this_property": ["r²SCAN single point with electric field gradients, 2 runs (20 atoms, spin-polarised): 41 s (240 k-points) and 2.2 min (500 k-points) on 16 vCPUs (AMD EPYC).", "r²SCAN single point (20 atoms, 240 k-points, spin-polarised): 73 s on 16 vCPUs (AMD EPYC).", "Together these used 65 vCPU-minutes."]}}